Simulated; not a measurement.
{"formula": "La2Ag2O2TeSe", "space_group": "P4mm", "property": "point defect", "of": {"defect": "La vacancy", "site": ["La", "1a", 0, 0, 0.3555]}, "method": {"name": "HSE06 supercell at one k-point, with the atoms held where r²SCAN left them after a search in PBEsol, and corrected for its size", "program": "VASP 6.6.1, with our DFT code for the band gap and the permittivities, and pydefect 0.10.1 for the correction"}, "notes": ["At a charge of −1 or above, the vacancy's holes can bond the anions around it in many ways. So further starting structures brought those anions together, or moved one towards the empty site. The most promising new structures, if any, were also relaxed in r²SCAN, and count where it finds them clearly lower. A still lower one isn't ruled out.", "A shallow level's depth isn't the hybrid's own, since the model takes its mass and permittivity from the study in r²SCAN.", "The remaining notes are on the crystal's structure and ground state.", "r²SCAN puts Cu's and Ag's filled d levels too high, so such a compound's gap is typically 0.6 to 1.1 eV too narrow, and can close.", "With spin–orbit coupling a gap in r²SCAN is usually too narrow, so it needn't be nearer the real one than the gap without."], "caution": "Some of these results are doubtful; see the notes after them.", "structure": {"cell": {"a": 4.183, "c": 9.701}, "sites": [["Ag", "2c", 0.5, 0, 0], ["La", "1a", 0, 0, 0.3555], ["La", "1b", 0.5, 0.5, 0.5995], ["O", "2c", 0.5, 0, 0.4788], ["Te", "1a", 0, 0, 0.7943], ["Se", "1b", 0.5, 0.5, 0.1888]], "relaxed_in": "r²SCAN", "starting_structure": "a calculated one from the Open Quantum Materials Database"}, "values": {"host_band_gap_eV": 2.05, "stable_charges": [0, -1, -2, -3], "transition_levels": [{"charges": "0/-1", "above_valence_band_eV": 0.03, "below_conduction_band_eV": 2.02, "kind": "shallow acceptor"}, {"charges": "-1/-2", "above_valence_band_eV": 0.1, "below_conduction_band_eV": 1.95, "kind": "shallow acceptor"}, {"charges": "-2/-3", "above_valence_band_eV": 0.22, "below_conduction_band_eV": 1.83, "kind": "shallow acceptor"}]}, "ground_state": {"method": "r²SCAN", "program": "our DFT code", "energy_above_hull_meV_per_atom": 3, "magnetic_order": "none"}, "notes_on_the_results": {"notes": ["Charges from +1 to −3 were calculated, in a supercell of 64 atoms whose images lie 11.8 Å apart. There, at one mean-value k-point, away from Γ, VASP relaxed 26 defect structures with PBEsol, and then, with r²SCAN, the best at each charge that the defect held. A relaxation stops, often at its first step in the second functional, once it is predicted to gain under 4 meV more in the first or 8 meV in the second, and that gain is counted. One that runs out of steps may have up to 50 meV left. The size correction (after Kumagai and Oba) uses a static permittivity of 17 to 23 by axis. Of two sites it is on the one that is lowest at a charge of −3, by 0.15 eV in PBEsol. Its other charges were started only there, and on another site its levels may differ.", "VASP then ran HSE06 on two of the defect's structures and on the perfect cell, with the atoms held. Those are the states that were stable in r²SCAN or might become so, and the hybrid hasn't tested any other charge. The valence-band top is the perfect cell's highest level, moved by r²SCAN's step from its k-point to the true top, and the gap of 2.0 eV is HSE06's by our DFT code. These values leave out spin–orbit coupling, which narrows the ground state's gap by 0.19 eV.", "As the Fermi level rises through the gap, the defect's charge goes from 0 to −1, then −2, then −3. (0/−1) is shallow: no deeper state of its hole was found, and a hydrogen-like model with a calculated band mass of 0.77 free-electron masses binds it by roughly 0.025 eV. (−1/−2) is shallow: no deeper state of its hole was found, and a hydrogen-like model with a calculated band mass of 0.77 free-electron masses binds it by roughly 0.099 eV. (−2/−3) is shallow: no deeper state of its hole was found, and a hydrogen-like model with a calculated band mass of 0.77 free-electron masses binds it by roughly 0.22 eV. No positive state was found to be stable in the gap.", "Counting from the valence-band top, the study from r²SCAN's energies, in the same gap, has (0/−1) shallow, about 0.025 eV from the valence-band top by a hydrogen-like model; (−1/−2) shallow, about 0.099 eV from the valence-band top by a hydrogen-like model; (−2/−3) shallow, about 0.22 eV from the valence-band top by a hydrogen-like model.", "At a charge of −3, its 4 nearest O (at first 2.41 Å away) move about 0.3 Å outwards.", "In HSE06 some of the charge is in a band at a charge of −2, so that state is left out.", "These further numbers aren't settled. A state at a charge of −2 isn't counted, since some of the charge is in a band. If it is counted, then by HSE06's own states, at −2 and −3, (−2/−3) lies 0.35 eV above the valence-band top. The energy of so spread a hole depends on the cell. At its one k-point, the perfect crystal's highest filled level lies 0.09 eV below the valence-band top, and the hole gains up to 0.10 eV by exchange with itself."], "on_the_method": {"known_error": "This sort of defect wasn't checked systematically, but donors' levels deeper than 0.1 eV were 0.3 eV from measured ones on average, and anion vacancies' 0.5 eV."}}, "run_times": {"this_property": ["Our DFT code, r²SCAN single point (8 atoms, 64 k-points): 11 s on 4 vCPUs (AMD EPYC).", "Our DFT code, HSE06 single point with band energies (8 atoms, 64 k-points, bands at 1 k-point): 46 s on 16 vCPUs (AMD EPYC).", "Our DFT code, r²SCAN single point with band energies (8 atoms, 147 k-points, bands at 4 k-points): 12 s on 4 vCPUs (AMD EPYC).", "Our DFT code, r²SCAN DFPT Γ-point phonons, permittivity and Born charges with their ground state (8 atoms, 100 k-points, further k-points of its own for the field's response): 39 s on 16 vCPUs (AMD EPYC).", "pydefect, finite-size charge corrections, 30 runs: 2 s each on 4 vCPUs, summing to 60 s.", "Its runs, timed or not, include those on the perfect crystal, and the semilocal search for the defect's structures."]}}